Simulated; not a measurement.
{"material": "amorphous Hf₃₇Si₃₇Zr₂₆ oxynitride with 6% N", "family": "amorphous high-κ oxides", "design": {"base": "Zr", "second": "Si", "second_percent": 37, "third": "Hf", "third_percent": 37, "fourth": null, "fourth_percent": 0, "nitrogen": 6}, "nominal_atomic_percent": {"Hf": 12.58, "N": 3.96, "O": 62.05, "Si": 12.58, "Zr": 8.84}, "method": "One cell of this glass, which learned potentials quenched from the melt and DFT then relaxed. One cell's values scatter about the glass's. Springs kept the hot anions from pairing. So fast a quench leaves more disorder than a real glass has, and the composition may really crystallise or unmix. VASP then calculated the cells in r²SCAN+rVV10 at one k-point, without spin. A cell counts as relaxed if no force is over 0.15 eV/Å. A learned potential proposes how the ions follow a strain or a field, and directions in which it slides are pinned. That can leave one cell's modulus a fifth too high. The moduli are Voigt's averages, an upper bound. Neighbours are counted within 1.32 times the cation's usual distance to its three nearest anions, and their means are over the cations. The mean bond length averages each kind of bond's median. The formation energy is from the elements' crystals and molecules, whose runs had their own cutoff and k-meshes, with no correction. The electrons' responses are plain r²SCAN's. The spectrum is of independent electrons on a finer mesh, with the empty bands raised by HSE06's shift. Tauc's line is fitted where α is 30,000 to 200,000 per cm, and no gap is given where it ends well below the cells' lowest transitions. The index is at 633 nm, from ε∞ in a finite field, with that spectrum's dispersion.", "check_against_measurements": {"summary": "Against measurements on dense films and bulk glasses of oxides and oxynitrides, this method's mean error, and its root-mean-square error in a change, were: density 1% low and 5% (45 cases); Young's modulus 18% low and 21% (29 cases); index 1% high and 3% (34 cases); dielectric constant κ 3% low and 37% (76 cases); Tauc gap 13% low and 23% (31 cases, and 1 with no value). Over amorphous materials of all sorts, they were 1% high and 2% for 50 bond lengths, and 1% high and 13% for 53 coordination numbers. No formation energy or thermal conductivity was compared.", "properties": {"density": {"bar": "met", "least_change_taken_as_resolved": "12%"}, "Young's modulus": {"bar": "missed, with an error in a change of 21% (23% among films), against a bar of 11% and 64% for predicting no change", "least_change_taken_as_resolved": "26%"}, "refractive index": {"bar": "missed, with an error in a change of 4.1% among films, against a bar of 3.5% and 19% for predicting no change", "least_change_taken_as_resolved": "7%"}, "dielectric constant κ": {"bar": "missed, with an error in a change of 37% (45% among films), against a bar of 15% and 90% for predicting no change", "least_change_taken_as_resolved": "57%"}, "Tauc gap": {"bar": "missed, with an error in a change of 23%, against a bar of 9% and 39% for predicting no change", "least_change_taken_as_resolved": "26%"}, "mean bond length": {"bar": "missed, with an error in a change of 2.7% among films, against a bar of 2% and 22% for predicting no change", "least_change_taken_as_resolved": "4%"}, "mean coordination number": {"bar": "missed, with an error in a change of 13% (15% among films), against a bar of 10% and 69% for predicting no change", "least_change_taken_as_resolved": "17%"}}}, "atoms_in_the_cell": {"Hf": 13, "N": 4, "O": 64, "Si": 13, "Zr": 9}, "density_g_per_cm3": 5.99, "youngs_modulus_gpa": 107.206, "mean_coordination": 5.371, "mean_bond_length_angstrom": 1.975, "formation_energy_ev_per_atom": -3.27, "static_dielectric_constant": 16.714, "refractive_index": 1.973, "tauc_gap_ev": 4.531, "bulk_modulus_gpa": 93.633, "shear_modulus_gpa": 40.944, "electronic_dielectric_constant": 3.78, "hse06_gap_between_levels_at_gamma_ev": 4.653, "failures": [], "structure_from_the_learned_potential": {"cubic_cell_side_angstrom": 10.871, "positions_angstrom": {"Hf": [[9.274, 3.971, 7.738], [10.835, 0.629, 7.731], [3.08, 1.037, 2.308], [9.527, 6.83, 10.051], [4.88, 7.563, 5.163], [10.108, 9.381, 4.6], [5.926, 8.729, 9.296], [8.476, 4.283, 1.439], [5.924, 0.167, 3.878], [6.22, 0.368, 0.762], [2.494, 7.447, 9.681], [1.041, 3.239, 0.864], [1.59, 3.93, 8.16]], "N": [[0.396, 10.09, 0.267], [5.804, 7.093, 1.668], [5.599, 0.442, 9.61], [4.933, 2.173, 3.769]], "O": [[0.101, 4.91, 6.941], [5.664, 4.196, 6.295], [9.088, 8.019, 3.28], [6.87, 9.783, 7.766], [7.064, 1.893, 1.844], [2.208, 5.873, 8.24], [7.266, 10.125, 2.653], [1.581, 0.328, 8.875], [2.515, 1.022, 0.161], [7.072, 3.937, 0.073], [6.6, 5.259, 8.606], [9.9, 3.004, 0.72], [2.911, 10.381, 6.496], [1.693, 8.451, 7.972], [4.632, 6.004, 3.913], [4.612, 4.842, 1.113], [9.42, 4.952, 9.379], [0.698, 5.172, 1.245], [4.955, 1.42, 7.169], [9.074, 2.871, 3.083], [2.812, 9.314, 10.338], [6.848, 7.054, 3.981], [9.56, 10.262, 9.077], [4.241, 8.691, 8.108], [8.659, 6.18, 0.968], [9.374, 5.172, 3.774], [10.672, 7.355, 5.241], [2.242, 10.104, 2.184], [2.021, 3.41, 10.017], [9.375, 0.554, 4.399], [9.225, 3.001, 5.574], [4.637, 7.042, 10.085], [9.108, 8.611, 0.347], [10.41, 10.074, 2.631], [6.503, 9.257, 0.253], [2.989, 2.773, 7.557], [3.027, 7.734, 5.956], [4.619, 1.93, 0.741], [5.936, 6.863, 6.658], [10.728, 2.662, 8.236], [5.044, 3.348, 9.351], [7.537, 2.874, 8.507], [2.899, 6.733, 0.914], [2.9, 4.031, 5.09], [10.002, 7.312, 7.975], [10.361, 9.809, 6.672], [8.082, 5.349, 6.478], [6.812, 4.687, 2.769], [8.694, 0.327, 0.486], [1.979, 5.771, 3.324], [2.791, 0.997, 4.339], [1.183, 9.732, 4.658], [0.851, 7.84, 2.06], [8.803, 1.033, 7.088], [7.743, 7.776, 9.12], [0.713, 1.569, 2.042], [2.552, 3.297, 2.422], [7.021, 1.201, 5.374], [4.807, 10.77, 2.182], [5.228, 9.455, 4.793], [8.355, 8.601, 5.685], [0.617, 7.135, 10.22], [0.57, 3.619, 4.122], [0.898, 1.13, 6.098]], "Si": [[0.831, 9.458, 1.833], [6.554, 3.865, 9.426], [1.816, 10.575, 10.356], [8.606, 1.425, 5.519], [5.96, 6.07, 2.997], [1.912, 0.114, 5.341], [9.861, 3.714, 4.207], [4.579, 6.398, 0.727], [6.495, 5.389, 6.986], [9.638, 10.053, 10.684], [3.015, 8.915, 7.109], [2.061, 4.19, 3.747], [1.561, 6.396, 1.878]], "Zr": [[6.654, 0.928, 7.904], [9.66, 1.145, 2.145], [8.733, 8.917, 7.606], [8.704, 6.748, 4.839], [7.613, 8.26, 1.839], [3.902, 1.792, 9.383], [5.448, 3.179, 2.055], [0.768, 6.87, 6.91], [4.355, 2.792, 5.698]]}}, "structure_relaxed_by_dft": {"cubic_cell_side_angstrom": 10.833, "positions_angstrom": {"Hf": [[9.235, 3.969, 7.726], [10.82, 0.651, 7.712], [3.146, 1.037, 2.318], [9.506, 6.833, 9.978], [4.807, 7.498, 5.14], [10.052, 9.357, 4.559], [5.895, 8.741, 9.248], [8.519, 4.295, 1.41], [5.962, 0.108, 3.858], [6.245, 0.329, 0.755], [2.513, 7.441, 9.645], [1.026, 3.147, 0.847], [1.594, 3.94, 8.118]], "N": [[0.417, 10.064, 0.264], [5.788, 7.064, 1.697], [5.575, 0.377, 9.571], [4.948, 2.112, 3.687]], "O": [[0.093, 4.923, 6.918], [5.65, 4.118, 6.291], [9.029, 7.963, 3.275], [6.844, 9.759, 7.703], [7.124, 1.85, 1.848], [2.229, 5.879, 8.204], [7.311, 10.081, 2.632], [1.637, 0.399, 8.861], [2.47, 1.084, 0.226], [7.045, 3.903, 0.114], [6.553, 5.24, 8.611], [9.848, 2.953, 0.654], [2.859, 10.375, 6.476], [1.655, 8.461, 7.974], [4.587, 5.935, 3.892], [4.607, 4.812, 1.089], [9.38, 4.929, 9.383], [0.654, 5.102, 1.241], [4.88, 1.384, 7.18], [9.07, 2.924, 3.047], [2.847, 9.322, 10.305], [6.788, 6.981, 4.06], [9.582, 10.243, 9.026], [4.205, 8.664, 8.062], [8.607, 6.206, 0.949], [9.394, 5.192, 3.791], [10.632, 7.364, 5.215], [2.25, 10.084, 2.191], [2.032, 3.387, 9.959], [9.281, 0.568, 4.377], [9.169, 3.006, 5.56], [4.629, 7.05, 10.067], [9.108, 8.583, 0.311], [10.327, 10.028, 2.595], [6.496, 9.192, 0.257], [2.968, 2.761, 7.502], [2.934, 7.718, 5.933], [4.659, 1.865, 0.743], [5.806, 6.799, 6.672], [10.699, 2.667, 8.21], [5.026, 3.3, 9.331], [7.518, 2.863, 8.504], [2.875, 6.692, 0.907], [2.941, 4.019, 5.051], [9.974, 7.31, 7.94], [10.342, 9.807, 6.621], [8.026, 5.34, 6.486], [6.838, 4.669, 2.752], [8.634, 0.311, 0.433], [1.949, 5.74, 3.3], [2.821, 1.048, 4.362], [1.159, 9.757, 4.59], [0.839, 7.816, 2.059], [8.774, 1.03, 7.085], [7.715, 7.771, 9.071], [0.628, 1.563, 2.082], [2.529, 3.26, 2.401], [6.951, 1.218, 5.403], [4.835, 10.674, 2.19], [5.216, 9.386, 4.79], [8.317, 8.601, 5.655], [0.635, 7.105, 10.191], [0.594, 3.587, 4.164], [0.864, 1.178, 6.053]], "Si": [[0.832, 9.441, 1.842], [6.527, 3.842, 9.424], [1.836, 10.573, 10.346], [8.549, 1.437, 5.524], [5.945, 6.024, 3.015], [1.881, 0.159, 5.307], [9.849, 3.717, 4.209], [4.568, 6.38, 0.738], [6.432, 5.345, 6.984], [9.632, 10.027, 10.63], [2.967, 8.911, 7.086], [2.064, 4.163, 3.725], [1.516, 6.357, 1.851]], "Zr": [[6.618, 0.929, 7.873], [9.528, 1.135, 2.146], [8.715, 8.92, 7.574], [8.664, 6.721, 4.863], [7.627, 8.176, 1.785], [3.846, 1.773, 9.29], [5.498, 3.16, 2.003], [0.799, 6.874, 6.857], [4.339, 2.716, 5.627]]}}, "run_times": ["melt and quench on the learned potential PET-MAD-S 1.6 (with VASP's single points, to correct its pressure), 6 runs (97 to 103 atoms): 3,352 to 5,430 s each on 4 vCPUs (Intel Xeon).", "r²SCAN+rVV10 relaxation in VASP, 6 runs (97 to 103 atoms): 349 to 503 s each on 16 vCPUs (AMD EPYC, Intel Xeon).", "r²SCAN response to a field in VASP, 4 runs (97 to 103 atoms): 1,400 to 2,302 s each on 16 vCPUs (AMD EPYC).", "r²SCAN+rVV10 force constants in VASP, 4 runs (97 to 103 atoms): 535 to 750 s each on 16 vCPUs (AMD EPYC).", "r²SCAN+rVV10 elastic constants in VASP, 6 runs (97 to 103 atoms): 864 to 1,276 s each on 16 vCPUs (AMD EPYC).", "HSE06 levels in VASP, 4 runs (97 to 103 atoms): 212 to 409 s each on 16 vCPUs (AMD EPYC).", "r²SCAN optical spectrum in VASP, 4 runs (97 to 103 atoms): 563 to 896 s each on 16 vCPUs (AMD EPYC, Intel Xeon)."]}